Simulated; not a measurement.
{"material": "amorphous Si₀.₉Y₀.₁O₁.₉₅ on 4H-SiC", "family": "amorphous insulators on GaN and silicon carbide", "design": {"channel": "4H-SiC", "host": "Si", "guest": "Y", "share": 0.1, "nitrogen": 0}, "what": "one periodic stack of amorphous Si₀.₉Y₀.₁O₁.₉₅ and 4H-SiC(0001), with two interfaces", "formula": "Y4C120H24O82Si152", "method": "Quenched from the melt with the learned potential PET-MAD, and partly relaxed in r²SCAN with the channel's inner planes held. The barriers use this stack's line-up, HSE06 edges for the channel, and dielectric-dependent PBE0 edges for the vibrating glass. The channel is two mirrored halves, whose backs are capped with hydrogen and face each other across a gap.", "check_against_measurements": {"summary": "Barriers for holes were compared with 18 photoemission values from three groups, mostly of simple oxides on GaN. A change of insulator within one group's values was 0.63 eV off, against 1.03 eV for predicting no change, but among the metal oxides alone it was hardly better than predicting no change. Barriers for electrons failed the same check (1.6 eV off, no better than no change), and oxynitrides, the interface's own dipole and the other properties are unchecked.", "properties": {"barrier for holes": {"bar": "missed, with an error in a change of 0.63 eV, where 0.5 was allowed and predicting no change gives 1.03", "least_change_taken_as_resolved": "0.65 eV"}}, "failed": {"barrier for electrons": "an error in a change of 1.63 eV, against a bar of 0.50 and 1.60 for predicting no change"}}, "known_limit": "Against 12 measured cases on GaN and SiC, ten of this method's conduction edges were within about 0.8 eV, as often high as low. MgO's was about 3 eV too low, and that of an oxide of Al and Ti 1.5 eV too high. So a change in the barrier for electrons between insulators was no better than predicting none.", "caveats": ["By our own rule, a cell is partly crystallised if its cations' strongest Bragg peak is over half a perfect crystal's. Glassy ones have 0.15 to 0.4 of it, and some lie between.", "The hybrid's gaps of these glasses can miss those of real films by about 2 eV either way. Silica's is 9.9 eV against a measured 8.9 (Afanas'ev and Stesmans, 2000), and MgO's barriers on GaN are 2.3 eV for holes and 0.1 for electrons, against a measured 1.2 and 2.8 (Supardan and colleagues, 2019)."], "against_photoemission": "This very pair wasn't compared. In the check's SiO₂ on 4H-SiC, the insulator's conduction edge over the channel's valence edge is 0.13 eV above one group's measured value, and the barrier for holes is 0.88 eV above one group's measured value. This design may miss by another amount.", "quench_ps": 13.8, "partly_crystallised": false, "strongest_bragg_peak_of_the_cations": 0.235, "barriers_ev": {"electrons": 2.156, "holes": 3.566}, "r2scan_gap_at_one_k_point_ev": 0.176, "largest_force_left_ev_angstrom": 0.035, "structure_from_learned_potential": {"lattice_angstrom": [[9.228, 5.328, 0.0], [-9.228, 5.328, 0.0], [0.0, 0.0, 45.294]], "sites_fractional": [["Si", 0.0025, 0.503, 0.6054], ["Si", 0.1683, 0.836, 0.6054], ["Si", 0.0063, 0.0063, 0.6048], ["Si", 0.1703, 0.333, 0.6041], ["Si", 0.334, 0.666, 0.6047], ["Si", 0.3375, 0.1692, 0.6029], ["Si", 0.497, 0.5021, 0.6053], ["Si", 0.6684, 0.8345, 0.5964], ["Si", 0.5029, 0.0014, 0.6057], ["Si", 0.6669, 0.341, 0.6081], ["Si", 0.8351, 0.67, 0.6054], ["Si", 0.8345, 0.1683, 0.6055], ["C", 0.1702, 0.6697, 0.5912], ["C", 0.3375, 0.9999, 0.5909], ["C", 0.1691, 0.1679, 0.5897], ["C", 0.3335, 0.5015, 0.5903], ["C", 0.5012, 0.8351, 0.5908], ["C", 0.5041, 0.3401, 0.5914], ["C", 0.666, 0.6666, 0.5909], ["C", 0.8359, 0.0024, 0.5909], ["C", 0.6681, 0.1714, 0.5934], ["C", 0.8334, 0.5016, 0.5917], ["C", 0.0015, 0.8373, 0.5914], ["C", 0.001, 0.333, 0.5918], ["Si", 0.1669, 0.667, 0.5497], ["Si", 0.334, 0.9996, 0.5495], ["Si", 0.1671, 0.1666, 0.5489], ["Si", 0.3327, 0.4996, 0.5491], ["Si", 0.4991, 0.8336, 0.5485], ["Si", 0.5013, 0.335, 0.5497], ["Si", 0.6664, 0.6656, 0.5486], ["Si", 0.8346, 0.001, 0.5485], ["Si", 0.6668, 0.1687, 0.5503], ["Si", 0.833, 0.4998, 0.5501], ["Si", 0.0008, 0.8341, 0.5497], ["Si", 1.0, 0.3335, 0.5498], ["C", 0.1667, 0.5, 0.5357], ["C", 0.3333, 0.8333, 0.5357], ["C", 0.1667, 1.0, 0.5357], ["C", 0.3333, 0.3333, 0.5357], ["C", 0.5, 0.6667, 0.5357], ["C", 0.5, 0.1667, 0.5357], ["C", 0.6667, 0.5, 0.5357], ["C", 0.8333, 0.8333, 0.5357], ["C", 0.6667, 1.0, 0.5357], ["C", 0.8333, 0.3333, 0.5357], ["C", 0.0, 0.6667, 0.5357], ["C", 0.0, 0.1667, 0.5357], ["Si", 0.1667, 0.5, 0.4938], ["Si", 0.3333, 0.8333, 0.4938], ["Si", 0.1667, 1.0, 0.4938], ["Si", 0.3333, 0.3333, 0.4938], ["Si", 0.5, 0.6667, 0.4938], ["Si", 0.5, 0.1667, 0.4938], ["Si", 0.6667, 0.5, 0.4938], ["Si", 0.8333, 0.8333, 0.4938], ["Si", 0.6667, 1.0, 0.4938], ["Si", 0.8333, 0.3333, 0.4938], ["Si", 0.0, 0.6667, 0.4938], ["Si", 0.0, 0.1667, 0.4938], ["C", 0.1667, 0.6667, 0.4799], ["C", 0.3333, 0.0, 0.4799], ["C", 0.1667, 0.1667, 0.4799], ["C", 0.3333, 0.5, 0.4799], ["C", 0.5, 0.8333, 0.4799], ["C", 0.5, 0.3333, 0.4799], ["C", 0.6667, 0.6667, 0.4799], ["C", 0.8333, 0.0, 0.4799], ["C", 0.6667, 0.1667, 0.4799], ["C", 0.8333, 0.5, 0.4799], ["C", 0.0, 0.8333, 0.4799], ["C", 0.0, 0.3333, 0.4799], ["Si", 0.1667, 0.6667, 0.4382], ["Si", 0.3333, 0.0, 0.4382], ["Si", 0.1667, 0.1667, 0.4382], ["Si", 0.3333, 0.5, 0.4382], ["Si", 0.5, 0.8333, 0.4382], ["Si", 0.5, 0.3333, 0.4382], ["Si", 0.6667, 0.6667, 0.4382], ["Si", 0.8333, 0.0, 0.4382], ["Si", 0.6667, 0.1667, 0.4382], ["Si", 0.8333, 0.5, 0.4382], ["Si", 0.0, 0.8333, 0.4382], ["Si", 0.0, 0.3333, 0.4382], ["C", 1.0, 0.5, 0.4245], ["C", 0.1667, 0.8333, 0.4245], ["C", 0.0, 0.0, 0.4245], ["C", 0.1667, 0.3333, 0.4245], ["C", 0.3333, 0.6667, 0.4245], ["C", 0.3333, 0.1667, 0.4245], ["C", 0.5, 0.5, 0.4245], ["C", 0.6667, 0.8333, 0.4245], ["C", 0.5, 1.0, 0.4245], ["C", 0.6667, 0.3333, 0.4245], ["C", 0.8333, 0.6667, 0.4245], ["C", 0.8333, 0.1667, 0.4245], ["Si", 1.0, 0.5, 0.3827], ["Si", 0.1667, 0.8333, 0.3827], ["Si", 0.0, 0.0, 0.3827], ["Si", 0.1667, 0.3333, 0.3827], ["Si", 0.3333, 0.6667, 0.3827], ["Si", 0.3333, 0.1667, 0.3827], ["Si", 0.5, 0.5, 0.3827], ["Si", 0.6667, 0.8333, 0.3827], ["Si", 0.5, 1.0, 0.3827], ["Si", 0.6667, 0.3333, 0.3827], ["Si", 0.8333, 0.6667, 0.3827], ["Si", 0.8333, 0.1667, 0.3827], ["C", 0.1667, 0.6667, 0.3687], ["C", 0.3333, 0.0, 0.3687], ["C", 0.1667, 0.1667, 0.3687], ["C", 0.3333, 0.5, 0.3687], ["C", 0.5, 0.8333, 0.3687], ["C", 0.5, 0.3333, 0.3687], ["C", 0.6667, 0.6667, 0.3687], ["C", 0.8333, 0.0, 0.3687], ["C", 0.6667, 0.1667, 0.3687], ["C", 0.8333, 0.5, 0.3687], ["C", 0.0, 0.8333, 0.3687], ["C", 0.0, 0.3333, 0.3687], ["H", 0.1667, 0.6667, 0.3451], ["H", 0.3333, 0.0, 0.3451], ["H", 0.1667, 0.1667, 0.3451], ["H", 0.3333, 0.5, 0.3451], ["H", 0.5, 0.8333, 0.3451], ["H", 0.5, 0.3333, 0.3451], ["H", 0.6667, 0.6667, 0.3451], ["H", 0.8333, 0.0, 0.3451], ["H", 0.6667, 0.1667, 0.3451], ["H", 0.8333, 0.5, 0.3451], ["H", 0.0, 0.8333, 0.3451], ["H", 0.0, 0.3333, 0.3451], ["Si", 0.9985, 0.5013, 0.9986], ["Si", 0.1587, 0.834, 0.9964], ["Si", 0.0061, 0.01, 0.9989], ["Si", 0.1695, 0.3317, 0.9999], ["Si", 0.3378, 0.6691, 0.9983], ["Si", 0.3324, 0.1719, 0.0007], ["Si", 0.4993, 0.5026, 0.0013], ["Si", 0.6662, 0.8384, 0.002], ["Si", 0.4953, 0.004, 0.0002], ["Si", 0.6657, 0.3291, 0.9995], ["Si", 0.8256, 0.6668, 0.0006], ["Si", 0.8395, 0.1767, 0.9973], ["C", 0.1677, 0.6701, 0.0107], ["C", 0.3268, 0.9997, 0.0131], ["C", 0.1678, 0.1689, 0.0159], ["C", 0.3324, 0.5023, 0.0141], ["C", 0.4972, 0.8373, 0.014], ["C", 0.5028, 0.3362, 0.0137], ["C", 0.6641, 0.6699, 0.0157], ["C", 0.8362, 0.0074, 0.012], ["C", 0.6683, 0.166, 0.0137], ["C", 0.8315, 0.5003, 0.0131], ["C", 0.9964, 0.8353, 0.0125], ["C", 0.0028, 0.3376, 0.0132], ["Si", 0.1672, 0.6675, 0.0543], ["Si", 0.3312, 0.9992, 0.055], ["Si", 0.1668, 0.1668, 0.0562], ["Si", 0.3328, 0.5004, 0.0555], ["Si", 0.499, 0.8338, 0.0556], ["Si", 0.5007, 0.3338, 0.0555], ["Si", 0.6663, 0.667, 0.0563], ["Si", 0.8344, 0.0022, 0.0548], ["Si", 0.6675, 0.1664, 0.0553], ["Si", 0.8329, 0.4996, 0.0551], ["Si", 1.0, 0.8342, 0.0548], ["Si", 0.0003, 0.3339, 0.055], ["C", 0.1667, 0.5, 0.0694], ["C", 0.3333, 0.8333, 0.0694], ["C", 0.1667, 1.0, 0.0694], ["C", 0.3333, 0.3333, 0.0694], ["C", 0.5, 0.6667, 0.0694], ["C", 0.5, 0.1667, 0.0694], ["C", 0.6667, 0.5, 0.0694], ["C", 0.8333, 0.8333, 0.0694], ["C", 0.6667, 1.0, 0.0694], ["C", 0.8333, 0.3333, 0.0694], ["C", 0.0, 0.6667, 0.0694], ["C", 0.0, 0.1667, 0.0694], ["Si", 0.1667, 0.5, 0.1112], ["Si", 0.3333, 0.8333, 0.1112], ["Si", 0.1667, 1.0, 0.1112], ["Si", 0.3333, 0.3333, 0.1112], ["Si", 0.5, 0.6667, 0.1112], ["Si", 0.5, 0.1667, 0.1112], ["Si", 0.6667, 0.5, 0.1112], ["Si", 0.8333, 0.8333, 0.1112], ["Si", 0.6667, 1.0, 0.1112], ["Si", 0.8333, 0.3333, 0.1112], ["Si", 0.0, 0.6667, 0.1112], ["Si", 0.0, 0.1667, 0.1112], ["C", 0.1667, 0.6667, 0.1251], ["C", 0.3333, 0.0, 0.1251], ["C", 0.1667, 0.1667, 0.1251], ["C", 0.3333, 0.5, 0.1251], ["C", 0.5, 0.8333, 0.1251], ["C", 0.5, 0.3333, 0.1251], ["C", 0.6667, 0.6667, 0.1251], ["C", 0.8333, 0.0, 0.1251], ["C", 0.6667, 0.1667, 0.1251], ["C", 0.8333, 0.5, 0.1251], ["C", 0.0, 0.8333, 0.1251], ["C", 0.0, 0.3333, 0.1251], ["Si", 0.1667, 0.6667, 0.1668], ["Si", 0.3333, 0.0, 0.1668], ["Si", 0.1667, 0.1667, 0.1668], ["Si", 0.3333, 0.5, 0.1668], ["Si", 0.5, 0.8333, 0.1668], ["Si", 0.5, 0.3333, 0.1668], ["Si", 0.6667, 0.6667, 0.1668], ["Si", 0.8333, 0.0, 0.1668], ["Si", 0.6667, 0.1667, 0.1668], ["Si", 0.8333, 0.5, 0.1668], ["Si", 0.0, 0.8333, 0.1668], ["Si", 0.0, 0.3333, 0.1668], ["C", 1.0, 0.5, 0.1805], ["C", 0.1667, 0.8333, 0.1805], ["C", 0.0, 0.0, 0.1805], ["C", 0.1667, 0.3333, 0.1805], ["C", 0.3333, 0.6667, 0.1805], ["C", 0.3333, 0.1667, 0.1805], ["C", 0.5, 0.5, 0.1805], ["C", 0.6667, 0.8333, 0.1805], ["C", 0.5, 1.0, 0.1805], ["C", 0.6667, 0.3333, 0.1805], ["C", 0.8333, 0.6667, 0.1805], ["C", 0.8333, 0.1667, 0.1805], ["Si", 1.0, 0.5, 0.2224], ["Si", 0.1667, 0.8333, 0.2224], ["Si", 0.0, 0.0, 0.2224], ["Si", 0.1667, 0.3333, 0.2224], ["Si", 0.3333, 0.6667, 0.2224], ["Si", 0.3333, 0.1667, 0.2224], ["Si", 0.5, 0.5, 0.2224], ["Si", 0.6667, 0.8333, 0.2224], ["Si", 0.5, 1.0, 0.2224], ["Si", 0.6667, 0.3333, 0.2224], ["Si", 0.8333, 0.6667, 0.2224], ["Si", 0.8333, 0.1667, 0.2224], ["C", 0.1667, 0.6667, 0.2363], ["C", 0.3333, 0.0, 0.2363], ["C", 0.1667, 0.1667, 0.2363], ["C", 0.3333, 0.5, 0.2363], ["C", 0.5, 0.8333, 0.2363], ["C", 0.5, 0.3333, 0.2363], ["C", 0.6667, 0.6667, 0.2363], ["C", 0.8333, 0.0, 0.2363], ["C", 0.6667, 0.1667, 0.2363], ["C", 0.8333, 0.5, 0.2363], ["C", 0.0, 0.8333, 0.2363], ["C", 0.0, 0.3333, 0.2363], ["H", 0.1667, 0.6667, 0.2599], ["H", 0.3333, 0.0, 0.2599], ["H", 0.1667, 0.1667, 0.2599], ["H", 0.3333, 0.5, 0.2599], ["H", 0.5, 0.8333, 0.2599], ["H", 0.5, 0.3333, 0.2599], ["H", 0.6667, 0.6667, 0.2599], ["H", 0.8333, 0.0, 0.2599], ["H", 0.6667, 0.1667, 0.2599], ["H", 0.8333, 0.5, 0.2599], ["H", 0.0, 0.8333, 0.2599], ["H", 0.0, 0.3333, 0.2599], ["O", 0.1651, 0.0018, 0.8633], ["Si", 0.0889, 0.8672, 0.9286], ["O", 0.0978, 0.0196, 0.7451], ["O", 0.1119, 0.6186, 0.7024], ["O", 0.4919, 0.5208, 0.6412], ["O", 0.6194, 0.7483, 0.8173], ["O", 0.0128, 0.1466, 0.7765], ["O", 0.6495, 0.8235, 0.9664], ["O", 0.3891, 0.9594, 0.8869], ["O", 0.1826, 0.3931, 0.8689], ["O", 0.407, 0.0882, 0.8074], ["O", 0.2342, 0.276, 0.9154], ["Si", 0.5488, 0.9778, 0.889], ["Si", 0.9301, 0.3567, 0.9396], ["O", 0.6231, 0.688, 0.9227], ["O", 0.2549, 0.8177, 0.7855], ["O", 0.0642, 0.1517, 0.8395], ["O", 0.8153, 0.3462, 0.9144], ["Si", 0.9232, 0.0923, 0.6628], ["Si", 0.6082, 0.4707, 0.8473], ["O", 0.8991, 0.7413, 0.734], ["Si", 0.2507, 0.7616, 0.715], ["O", 0.6572, 0.3476, 0.6447], ["Si", 0.2624, 0.6813, 0.7711], ["O", 0.482, 0.0195, 0.9644], ["O", 0.6271, 0.5677, 0.7494], ["Si", 0.3432, 0.9166, 0.8138], ["Si", 0.1289, 0.0933, 0.7775], ["Si", 0.6541, 0.3197, 0.6808], ["O", 0.6252, 0.0768, 0.8602], ["O", 0.6234, 0.9794, 0.6985], ["O", 0.6571, 0.3829, 0.8687], ["Si", 0.928, 0.2136, 0.7929], ["O", 0.1047, 0.9843, 0.8046], ["O", 0.36, 0.6715, 0.6405], ["O", 0.7505, 0.3082, 0.8221], ["O", 0.8979, 0.2492, 0.8627], ["O", 0.9832, 0.4914, 0.9625], ["O", 0.0104, 0.0377, 0.6407], ["Si", 0.4385, 0.2459, 0.7957], ["O", 0.7401, 0.5386, 0.9135], ["O", 0.2986, 0.4892, 0.6846], ["O", 0.022, 0.2339, 0.6843], ["O", 0.3605, 0.5636, 0.9056], ["Si", 0.678, 0.8623, 0.6997], ["O", 0.5233, 0.1467, 0.6844], ["O", 0.5536, 0.8275, 0.8858], ["O", 0.0696, 0.3955, 0.9196], ["O", 0.8778, 0.2849, 0.7678], ["O", 0.8906, 0.8648, 0.8401], ["Si", 0.5735, 0.152, 0.9415], ["Si", 0.461, 0.7305, 0.8191], ["O", 0.6598, 0.2966, 0.9639], ["Si", 0.228, 0.8969, 0.8744], ["O", 0.826, 0.9466, 0.6812], ["O", 0.5598, 0.721, 0.6819], ["Si", 0.2099, 0.4042, 0.9048], ["Si", 0.7692, 0.6782, 0.9316], ["O", 0.197, 0.8597, 0.7319], ["O", 0.1617, 0.8403, 0.641], ["O", 0.8223, 0.7849, 0.7836], ["Y", 0.9616, 0.4099, 0.7264], ["Si", 0.7599, 0.7321, 0.7507], ["O", 0.009, 0.514, 0.6403], ["Si", 0.4274, 0.599, 0.6627], ["Si", 0.0568, 0.8774, 0.7263], ["O", 0.1751, 0.3101, 0.9649], ["Si", 0.0518, 0.2914, 0.8483], ["Si", 0.7583, 0.1826, 0.8404], ["O", 0.7096, 0.8318, 0.7328], ["Si", 0.0573, 0.9986, 0.8386], ["Y", 0.979, 0.6578, 0.668], ["O", 0.3428, 0.7274, 0.7384], ["O", 0.233, 0.8349, 0.8411], ["O", 0.5011, 0.5223, 0.9655], ["O", 0.623, 0.0591, 0.9194], ["O", 0.1323, 0.8216, 0.9603], ["O", 0.4806, 0.891, 0.8166], ["O", 0.361, 0.6382, 0.7911], ["O", 0.5597, 0.5697, 0.8661], ["O", 0.2583, 0.2257, 0.6898], ["Si", 0.5205, 0.6726, 0.9514], ["O", 0.5147, 0.9826, 0.6417], ["O", 0.2907, 0.2283, 0.7811], ["Y", 0.2598, 0.042, 0.674], ["O", 0.0401, 0.3536, 0.8148], ["O", 0.3444, 0.1702, 0.6375], ["O", 0.3317, 0.1883, 0.9652], ["O", 0.7977, 0.653, 0.9654], ["O", 0.1242, 0.7908, 0.9], ["O", 0.5473, 0.3019, 0.7669], ["Y", 0.8915, 0.475, 0.7947], ["Si", 0.6864, 0.3769, 0.9041], ["O", 0.919, 0.8157, 0.9219], ["O", 0.3483, 0.8702, 0.6877], ["O", 0.0966, 0.5563, 0.7658], ["O", 0.8078, 0.4677, 0.7486], ["O", 0.5364, 0.2401, 0.9163], ["O", 0.8573, 0.2083, 0.9608], ["O", 0.0484, 0.8823, 0.691], ["O", 0.0348, 0.0397, 0.9637], ["O", 0.3835, 0.6478, 0.8489], ["O", 0.7476, 0.5881, 0.8253], ["Si", 0.4738, 0.6533, 0.8789], ["O", 0.8324, 0.1423, 0.6414], ["Si", 0.641, 0.4249, 0.7423], ["Si", 0.7701, 0.7509, 0.8179], ["Si", 0.1987, 0.3189, 0.6754], ["O", 0.371, 0.6724, 0.9618], ["O", 0.4921, 0.3628, 0.8225], ["O", 0.1843, 0.037, 0.9235], ["O", 0.1846, 0.3309, 0.6395], ["Si", 0.1907, 0.1705, 0.9456], ["O", 0.8252, 0.6729, 0.6404], ["Si", 0.5111, 0.9914, 0.6773], ["O", 0.8183, 0.372, 0.6897], ["O", 0.7981, 0.0984, 0.8139], ["O", 0.6, 0.3905, 0.7069]]}, "structure_after_r2scan": {"lattice_angstrom": [[9.228, 5.328, 0.0], [-9.228, 5.328, 0.0], [0.0, 0.0, 45.294]], "sites_fractional": [["Si", 0.0012, 0.4996, 0.6056], ["Si", 0.1669, 0.8332, 0.6058], ["Si", 0.0051, 0.0043, 0.6049], ["Si", 0.1695, 0.3313, 0.6044], ["Si", 0.3335, 0.6633, 0.605], ["Si", 0.3362, 0.167, 0.6036], ["Si", 0.4965, 0.4992, 0.6052], ["Si", 0.6677, 0.8324, 0.597], ["Si", 0.5011, 0.9981, 0.6061], ["Si", 0.6652, 0.3373, 0.6081], ["Si", 0.834, 0.6676, 0.6058], ["Si", 0.8333, 0.1656, 0.6058], ["C", 0.1693, 0.6672, 0.5916], ["C", 0.3361, 0.9978, 0.5913], ["C", 0.1685, 0.1664, 0.59], ["C", 0.3327, 0.4991, 0.5905], ["C", 0.5001, 0.8328, 0.5911], ["C", 0.5028, 0.337, 0.5915], ["C", 0.6656, 0.6647, 0.5911], ["C", 0.8351, 0.0005, 0.591], ["C", 0.6668, 0.1683, 0.5937], ["C", 0.8323, 0.4991, 0.5919], ["C", 0.0005, 0.8354, 0.5917], ["C", 0.0001, 0.3305, 0.592], ["Si", 0.167, 0.6666, 0.5499], ["Si", 0.3339, 0.9992, 0.5497], ["Si", 0.1671, 0.1663, 0.5491], ["Si", 0.3325, 0.4992, 0.5492], ["Si", 0.499, 0.8332, 0.5486], ["Si", 0.5009, 0.3344, 0.5498], ["Si", 0.6664, 0.6655, 0.5487], ["Si", 0.8344, 0.0005, 0.5485], ["Si", 0.6666, 0.1682, 0.5505], ["Si", 0.8328, 0.4994, 0.5502], ["Si", 0.0007, 0.8338, 0.5499], ["Si", 0.9997, 0.333, 0.5499], ["C", 0.1667, 0.5, 0.5357], ["C", 0.3333, 0.8333, 0.5357], ["C", 0.1667, 1.0, 0.5357], ["C", 0.3333, 0.3333, 0.5357], ["C", 0.5, 0.6667, 0.5357], ["C", 0.5, 0.1667, 0.5357], ["C", 0.6667, 0.5, 0.5357], ["C", 0.8333, 0.8333, 0.5357], ["C", 0.6667, 1.0, 0.5357], ["C", 0.8333, 0.3333, 0.5357], ["C", 0.0, 0.6667, 0.5357], ["C", 0.0, 0.1667, 0.5357], ["Si", 0.1667, 0.5, 0.4938], ["Si", 0.3333, 0.8333, 0.4938], ["Si", 0.1667, 1.0, 0.4938], ["Si", 0.3333, 0.3333, 0.4938], ["Si", 0.5, 0.6667, 0.4938], ["Si", 0.5, 0.1667, 0.4938], ["Si", 0.6667, 0.5, 0.4938], ["Si", 0.8333, 0.8333, 0.4938], ["Si", 0.6667, 1.0, 0.4938], ["Si", 0.8333, 0.3333, 0.4938], ["Si", 0.0, 0.6667, 0.4938], ["Si", 0.0, 0.1667, 0.4938], ["C", 0.1667, 0.6667, 0.4799], ["C", 0.3333, 0.0, 0.4799], ["C", 0.1667, 0.1667, 0.4799], ["C", 0.3333, 0.5, 0.4799], ["C", 0.5, 0.8333, 0.4799], ["C", 0.5, 0.3333, 0.4799], ["C", 0.6667, 0.6667, 0.4799], ["C", 0.8333, 0.0, 0.4799], ["C", 0.6667, 0.1667, 0.4799], ["C", 0.8333, 0.5, 0.4799], ["C", 0.0, 0.8333, 0.4799], ["C", 0.0, 0.3333, 0.4799], ["Si", 0.1667, 0.6667, 0.4382], ["Si", 0.3333, 0.0, 0.4382], ["Si", 0.1667, 0.1667, 0.4382], ["Si", 0.3333, 0.5, 0.4382], ["Si", 0.5, 0.8333, 0.4382], ["Si", 0.5, 0.3333, 0.4382], ["Si", 0.6667, 0.6667, 0.4382], ["Si", 0.8333, 0.0, 0.4382], ["Si", 0.6667, 0.1667, 0.4382], ["Si", 0.8333, 0.5, 0.4382], ["Si", 0.0, 0.8333, 0.4382], ["Si", 0.0, 0.3333, 0.4382], ["C", 1.0, 0.5, 0.4245], ["C", 0.1667, 0.8333, 0.4245], ["C", 0.0, 0.0, 0.4245], ["C", 0.1667, 0.3333, 0.4245], ["C", 0.3333, 0.6667, 0.4245], ["C", 0.3333, 0.1667, 0.4245], ["C", 0.5, 0.5, 0.4245], ["C", 0.6667, 0.8333, 0.4245], ["C", 0.5, 1.0, 0.4245], ["C", 0.6667, 0.3333, 0.4245], ["C", 0.8333, 0.6667, 0.4245], ["C", 0.8333, 0.1667, 0.4245], ["Si", 1.0, 0.5, 0.3827], ["Si", 0.1667, 0.8333, 0.3827], ["Si", 0.0, 0.0, 0.3827], ["Si", 0.1667, 0.3333, 0.3827], ["Si", 0.3333, 0.6667, 0.3827], ["Si", 0.3333, 0.1667, 0.3827], ["Si", 0.5, 0.5, 0.3827], ["Si", 0.6667, 0.8333, 0.3827], ["Si", 0.5, 1.0, 0.3827], ["Si", 0.6667, 0.3333, 0.3827], ["Si", 0.8333, 0.6667, 0.3827], ["Si", 0.8333, 0.1667, 0.3827], ["C", 0.1667, 0.6667, 0.3687], ["C", 0.3333, 0.0, 0.3687], ["C", 0.1667, 0.1667, 0.3687], ["C", 0.3333, 0.5, 0.3687], ["C", 0.5, 0.8333, 0.3687], ["C", 0.5, 0.3333, 0.3687], ["C", 0.6667, 0.6667, 0.3687], ["C", 0.8333, 0.0, 0.3687], ["C", 0.6667, 0.1667, 0.3687], ["C", 0.8333, 0.5, 0.3687], ["C", 0.0, 0.8333, 0.3687], ["C", 0.0, 0.3333, 0.3687], ["H", 0.1667, 0.6667, 0.3451], ["H", 0.3333, 0.0, 0.3451], ["H", 0.1667, 0.1667, 0.3451], ["H", 0.3333, 0.5, 0.3451], ["H", 0.5, 0.8333, 0.3451], ["H", 0.5, 0.3333, 0.3451], ["H", 0.6667, 0.6667, 0.3451], ["H", 0.8333, 0.0, 0.3451], ["H", 0.6667, 0.1667, 0.3451], ["H", 0.8333, 0.5, 0.3451], ["H", 0.0, 0.8333, 0.3451], ["H", 0.0, 0.3333, 0.3451], ["Si", 0.9975, 0.4982, 0.9991], ["Si", 0.1575, 0.8301, 0.9972], ["Si", 0.0046, 0.0057, 0.9995], ["Si", 0.1684, 0.3282, 0.0], ["Si", 0.3375, 0.6664, 0.9985], ["Si", 0.3312, 0.1685, 0.0009], ["Si", 0.4986, 0.4997, 0.0019], ["Si", 0.6663, 0.8358, 0.0024], ["Si", 0.4949, 0.0006, 0.0006], ["Si", 0.6641, 0.3256, 0.9997], ["Si", 0.8249, 0.6638, 0.0008], ["Si", 0.8381, 0.1732, 0.9982], ["C", 0.1672, 0.667, 0.0109], ["C", 0.3264, 0.9969, 0.0131], ["C", 0.1669, 0.1657, 0.016], ["C", 0.3311, 0.4991, 0.0141], ["C", 0.4973, 0.835, 0.0141], ["C", 0.5016, 0.3332, 0.0137], ["C", 0.6641, 0.6673, 0.0159], ["C", 0.8356, 0.0045, 0.0124], ["C", 0.6672, 0.1633, 0.014], ["C", 0.8305, 0.4975, 0.013], ["C", 0.9952, 0.832, 0.0128], ["C", 0.0024, 0.3351, 0.0134], ["Si", 0.1673, 0.6669, 0.0544], ["Si", 0.331, 0.9987, 0.055], ["Si", 0.1666, 0.1663, 0.0562], ["Si", 0.3323, 0.4998, 0.0555], ["Si", 0.4989, 0.8335, 0.0556], ["Si", 0.5005, 0.3334, 0.0555], ["Si", 0.6663, 0.6666, 0.0564], ["Si", 0.8342, 0.0016, 0.055], ["Si", 0.6673, 0.1659, 0.0554], ["Si", 0.8325, 0.499, 0.0551], ["Si", 0.9996, 0.8336, 0.0549], ["Si", 0.0004, 0.3335, 0.0551], ["C", 0.1667, 0.5, 0.0694], ["C", 0.3333, 0.8333, 0.0694], ["C", 0.1667, 1.0, 0.0694], ["C", 0.3333, 0.3333, 0.0694], ["C", 0.5, 0.6667, 0.0694], ["C", 0.5, 0.1667, 0.0694], ["C", 0.6667, 0.5, 0.0694], ["C", 0.8333, 0.8333, 0.0694], ["C", 0.6667, 1.0, 0.0694], ["C", 0.8333, 0.3333, 0.0694], ["C", 0.0, 0.6667, 0.0694], ["C", 0.0, 0.1667, 0.0694], ["Si", 0.1667, 0.5, 0.1112], ["Si", 0.3333, 0.8333, 0.1112], ["Si", 0.1667, 1.0, 0.1112], ["Si", 0.3333, 0.3333, 0.1112], ["Si", 0.5, 0.6667, 0.1112], ["Si", 0.5, 0.1667, 0.1112], ["Si", 0.6667, 0.5, 0.1112], ["Si", 0.8333, 0.8333, 0.1112], ["Si", 0.6667, 1.0, 0.1112], ["Si", 0.8333, 0.3333, 0.1112], ["Si", 0.0, 0.6667, 0.1112], ["Si", 0.0, 0.1667, 0.1112], ["C", 0.1667, 0.6667, 0.1251], ["C", 0.3333, 0.0, 0.1251], ["C", 0.1667, 0.1667, 0.1251], ["C", 0.3333, 0.5, 0.1251], ["C", 0.5, 0.8333, 0.1251], ["C", 0.5, 0.3333, 0.1251], ["C", 0.6667, 0.6667, 0.1251], ["C", 0.8333, 0.0, 0.1251], ["C", 0.6667, 0.1667, 0.1251], ["C", 0.8333, 0.5, 0.1251], ["C", 0.0, 0.8333, 0.1251], ["C", 0.0, 0.3333, 0.1251], ["Si", 0.1667, 0.6667, 0.1668], ["Si", 0.3333, 0.0, 0.1668], ["Si", 0.1667, 0.1667, 0.1668], ["Si", 0.3333, 0.5, 0.1668], ["Si", 0.5, 0.8333, 0.1668], ["Si", 0.5, 0.3333, 0.1668], ["Si", 0.6667, 0.6667, 0.1668], ["Si", 0.8333, 0.0, 0.1668], ["Si", 0.6667, 0.1667, 0.1668], ["Si", 0.8333, 0.5, 0.1668], ["Si", 0.0, 0.8333, 0.1668], ["Si", 0.0, 0.3333, 0.1668], ["C", 1.0, 0.5, 0.1805], ["C", 0.1667, 0.8333, 0.1805], ["C", 0.0, 0.0, 0.1805], ["C", 0.1667, 0.3333, 0.1805], ["C", 0.3333, 0.6667, 0.1805], ["C", 0.3333, 0.1667, 0.1805], ["C", 0.5, 0.5, 0.1805], ["C", 0.6667, 0.8333, 0.1805], ["C", 0.5, 1.0, 0.1805], ["C", 0.6667, 0.3333, 0.1805], ["C", 0.8333, 0.6667, 0.1805], ["C", 0.8333, 0.1667, 0.1805], ["Si", 1.0, 0.5, 0.2224], ["Si", 0.1667, 0.8333, 0.2224], ["Si", 0.0, 0.0, 0.2224], ["Si", 0.1667, 0.3333, 0.2224], ["Si", 0.3333, 0.6667, 0.2224], ["Si", 0.3333, 0.1667, 0.2224], ["Si", 0.5, 0.5, 0.2224], ["Si", 0.6667, 0.8333, 0.2224], ["Si", 0.5, 1.0, 0.2224], ["Si", 0.6667, 0.3333, 0.2224], ["Si", 0.8333, 0.6667, 0.2224], ["Si", 0.8333, 0.1667, 0.2224], ["C", 0.1667, 0.6667, 0.2363], ["C", 0.3333, 0.0, 0.2363], ["C", 0.1667, 0.1667, 0.2363], ["C", 0.3333, 0.5, 0.2363], ["C", 0.5, 0.8333, 0.2363], ["C", 0.5, 0.3333, 0.2363], ["C", 0.6667, 0.6667, 0.2363], ["C", 0.8333, 0.0, 0.2363], ["C", 0.6667, 0.1667, 0.2363], ["C", 0.8333, 0.5, 0.2363], ["C", 0.0, 0.8333, 0.2363], ["C", 0.0, 0.3333, 0.2363], ["H", 0.1667, 0.6667, 0.2599], ["H", 0.3333, 0.0, 0.2599], ["H", 0.1667, 0.1667, 0.2599], ["H", 0.3333, 0.5, 0.2599], ["H", 0.5, 0.8333, 0.2599], ["H", 0.5, 0.3333, 0.2599], ["H", 0.6667, 0.6667, 0.2599], ["H", 0.8333, 0.0, 0.2599], ["H", 0.6667, 0.1667, 0.2599], ["H", 0.8333, 0.5, 0.2599], ["H", 0.0, 0.8333, 0.2599], ["H", 0.0, 0.3333, 0.2599], ["O", 0.152, 0.9786, 0.8641], ["Si", 0.0856, 0.8553, 0.9292], ["O", 0.0949, 1.0, 0.746], ["O", 0.1077, 0.6019, 0.702], ["O", 0.4917, 0.5139, 0.6413], ["O", 0.6093, 0.7223, 0.816], ["O", 0.9998, 0.1174, 0.7775], ["O", 0.6517, 0.82, 0.9668], ["O", 0.3827, 0.9502, 0.8901], ["O", 0.1629, 0.3735, 0.8684], ["O", 0.3994, 0.0649, 0.8062], ["O", 0.2172, 0.2568, 0.9149], ["Si", 0.5406, 0.9635, 0.8895], ["Si", 0.9286, 0.3507, 0.9404], ["O", 0.6203, 0.6821, 0.9228], ["O", 0.2359, 0.7836, 0.7876], ["O", 0.0475, 0.1262, 0.8407], ["O", 0.8138, 0.3398, 0.9151], ["Si", 0.9214, 0.0892, 0.663], ["Si", 0.6029, 0.4532, 0.847], ["O", 0.8904, 0.7236, 0.7332], ["Si", 0.2444, 0.744, 0.7153], ["O", 0.6513, 0.3404, 0.6447], ["Si", 0.2505, 0.6552, 0.7712], ["O", 0.4836, 0.0131, 0.9645], ["O", 0.6209, 0.552, 0.7502], ["Si", 0.3368, 0.8942, 0.8136], ["Si", 0.1205, 0.0707, 0.7786], ["Si", 0.6471, 0.3107, 0.6805], ["O", 0.6055, 0.0529, 0.8589], ["O", 0.6175, 0.9693, 0.6992], ["O", 0.6607, 0.3737, 0.8686], ["Si", 0.9129, 0.186, 0.792], ["O", 0.096, 0.9615, 0.8057], ["O", 0.3586, 0.6652, 0.641], ["O", 0.7331, 0.2825, 0.8205], ["O", 0.8782, 0.2236, 0.8618], ["O", 0.982, 0.4858, 0.963], ["O", 0.008, 0.0335, 0.6412], ["Si", 0.4304, 0.2249, 0.796], ["O", 0.7316, 0.5275, 0.9141], ["O", 0.3036, 0.4823, 0.6852], ["O", 0.0199, 0.2316, 0.6846], ["O", 0.3525, 0.5433, 0.9042], ["Si", 0.6765, 0.8553, 0.6999], ["O", 0.5187, 0.137, 0.6849], ["O", 0.5405, 0.8105, 0.886], ["O", 0.0671, 0.3901, 0.9201], ["O", 0.867, 0.2582, 0.7663], ["O", 0.8779, 0.8403, 0.8403], ["Si", 0.5742, 0.1446, 0.9415], ["Si", 0.4516, 0.7055, 0.8179], ["O", 0.6564, 0.2895, 0.964], ["Si", 0.2243, 0.8832, 0.8758], ["O", 0.8278, 0.9476, 0.6828], ["O", 0.5617, 0.7155, 0.6814], ["Si", 0.199, 0.3882, 0.904], ["Si", 0.7658, 0.67, 0.9316], ["O", 0.1845, 0.8325, 0.7338], ["O", 0.1592, 0.8337, 0.6414], ["O", 0.8178, 0.7706, 0.783], ["Y", 0.9534, 0.3899, 0.7257], ["Si", 0.7532, 0.7163, 0.7504], ["O", 0.0049, 0.5046, 0.6405], ["Si", 0.428, 0.5925, 0.6625], ["Si", 0.0509, 0.8586, 0.7269], ["O", 0.1733, 0.3025, 0.9651], ["Si", 0.0337, 0.2664, 0.848], ["Si", 0.7401, 0.157, 0.8391], ["O", 0.7033, 0.8178, 0.7329], ["Si", 0.0447, 0.9752, 0.8392], ["Y", 0.9759, 0.6473, 0.6682], ["O", 0.3358, 0.7095, 0.739], ["O", 0.2402, 0.8243, 0.8431], ["O", 0.5015, 0.5197, 0.966], ["O", 0.6232, 0.0513, 0.9189], ["O", 0.1275, 0.8118, 0.9611], ["O", 0.4731, 0.8663, 0.8144], ["O", 0.3474, 0.6088, 0.7908], ["O", 0.5561, 0.5542, 0.8659], ["O", 0.2481, 0.2139, 0.6905], ["Si", 0.5224, 0.6703, 0.9521], ["O", 0.5084, 0.975, 0.6423], ["O", 0.2802, 0.2081, 0.7829], ["Y", 0.2548, 0.0335, 0.6739], ["O", 0.0225, 0.3261, 0.8142], ["O", 0.3427, 0.1673, 0.6382], ["O", 0.3282, 0.1812, 0.9653], ["O", 0.7957, 0.6482, 0.9655], ["O", 0.1203, 0.7749, 0.9012], ["O", 0.5366, 0.2846, 0.7668], ["Y", 0.8807, 0.4482, 0.7941], ["Si", 0.6846, 0.368, 0.9042], ["O", 0.9165, 0.8053, 0.9215], ["O", 0.344, 0.8604, 0.6892], ["O", 0.0866, 0.5292, 0.7647], ["O", 0.7976, 0.4462, 0.7486], ["O", 0.5349, 0.2311, 0.9163], ["O", 0.855, 0.2029, 0.9614], ["O", 0.0483, 0.8698, 0.6917], ["O", 0.0315, 0.0315, 0.9641], ["O", 0.3775, 0.6281, 0.8482], ["O", 0.7389, 0.5669, 0.8241], ["Si", 0.4675, 0.6369, 0.8784], ["O", 0.8287, 0.1371, 0.6418], ["Si", 0.6323, 0.4083, 0.7424], ["Si", 0.7618, 0.7298, 0.8169], ["Si", 0.1971, 0.3135, 0.6755], ["O", 0.3732, 0.6703, 0.962], ["O", 0.4837, 0.3381, 0.8235], ["O", 0.1823, 0.0247, 0.9243], ["O", 0.1827, 0.3283, 0.6399], ["Si", 0.1854, 0.1596, 0.946], ["O", 0.8249, 0.6684, 0.6409], ["Si", 0.5053, 0.9813, 0.6778], ["O", 0.811, 0.3634, 0.6895], ["O", 0.7817, 0.0729, 0.813], ["O", 0.5912, 0.3783, 0.707]]}, "definitions": "The barrier for holes is the channel's valence edge less the insulator's, and that for electrons is the insulator's conduction edge less the channel's. By our own rule, the glass's valence edge passes over one filled level for every 20 anions, which in oxides usually puts it 0.2 to 0.7 eV under the highest, and with nitrogen can put it further. Its conduction edge passes over up to as many empty levels that are spread over fewer than ten atoms.", "run_times": ["r²SCAN and HSE06 on the channel's crystal (8 atoms): 8 s on 16 vCPUs (Intel Xeon).", "melt, quench and vibrations of the glass with PET-MAD, 6 runs (115 atoms): 2,351 to 2,452 s each on 4 vCPUs (AMD EPYC).", "r²SCAN relaxation of the glass in the DFT code, 6 runs (115 atoms): 103 to 440 s each on 16 vCPUs (AMD EPYC).", "levels of the glass in the DFT code, once with HSE06 and twice with dielectric-dependent PBE0, 6 runs (115 atoms): 226 to 365 s each on 16 vCPUs (AMD EPYC).", "melt and quench of the insulator on the channel with PET-MAD, 10 runs (286 atoms): 726 to 3,423 s each on 16 vCPUs (AMD EPYC, Intel Xeon).", "r²SCAN relaxation of the stack in the DFT code, 10 runs (382 atoms): 170 to 627 s each on 16 vCPUs (AMD EPYC, Intel Xeon)."]}